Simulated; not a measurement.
{"molecule": "c-C5HF7", "what": "The cross section and rate for the ionisation of 1,3,3,4,4,5,5-heptafluorocyclopentene by electrons, with its polarisability, in the gas", "formula": "C5HF7", "smiles": "C1=C(F)C(F)(F)C(F)(F)C1(F)F", "about": "Each species is calculated as one molecule in vacuum, in its lowest form found. Molecules are chosen to fill series, and some have never been made.", "series": ["The ions of unsaturated hydrofluorocarbons with four or five carbons, in the gas"], "method": {"structure": "The lowest form found of the neutral, a singlet, from starts that the learned potential OrbMol-v2 proposed. It was relaxed in ωB97X-D3(BJ), in PySCF.", "cross_section": "The binary-encounter-Bethe (BEB) model of Kim and Rudd (Phys. Rev. A 50, 3954), a formula with no fitted constant, on the binding and kinetic energies of Hartree–Fock orbitals from PySCF 2.15.1. Those are in def2-TZVP. The level with the largest share (98%) of the orbital that ωB97X-D3(BJ)'s ion lacks is moved to ωB97M-V's vertical ionisation energy, as is any that lies above that, and the others keep Hartree–Fock's energies, which are often too deep. The rates depend strongly on those levels, so they're rougher than the peak. It's the total over all the ions that a collision gives, but leaves out excitation followed by autoionisation. Orbitals of like energies are listed together.", "on_G₀W₀'s_levels": "The same sum, on ωB97X-D3(BJ)'s orbitals in that basis, with their binding energies from PySCF's G₀W₀ (density-fitted, by analytic continuation), and with no level moved. Each estimates a band of the photoelectron spectrum, without spin–orbit coupling, though beyond about 20 eV a real band often breaks up into satellites. Levels that DFT puts deeper than 40 eV only keep DFT's energies, and are marked so. A level's make-up is Löwdin's, in the free atoms' orbitals.", "dipole_and_polarisability": "ωB97M-V without its VV10 term, in PySCF, with all electrons in x2c-TZVPPall and diffuse functions. The polarisability is the electronic part alone, from the dipole in small static fields."}, "checks_against_measurements": ["On 13 measured peak cross sections of main-group molecules (etchants, CO2 and halides of Si, Ga, Ge and Sn), BEB on Hartree–Fock's levels is off by a mean of 1.54 Å² (20.6%), and it misses the limits that were set beforehand (20% in values, 50% in their differences, and 85% of those with the right sign). Its mean signed error is -9.8%, and its largest is 3.71 Å². Its differences between related molecules are 38% off, and 10 of the 11 that are clearly not zero have the right sign. On those 13, BEB on G₀W₀'s levels is off by 22.7%, and misses the limits too. On 7 more (alcohols, oxides of nitrogen and C2H2), which are too few to judge, the two are off by 12.5% and 20.6%, or 16.1% and 19.5% with a rough value for SiMe4.", "The rates, and the cross sections away from the peak, aren't checked.", "On 240 measured photoelectron bands up to 20 eV, of 50 small closed-shell molecules with no metal (matched in order), G₀W₀ is off by a mean of 0.24 eV (1.6%) and at most 1.0 eV, which passes the limit of 3% that was set beforehand. On 58 measured first bands of closed shells, many with heavy atoms, G₀W₀ is off by a mean of 0.15 eV (1.3%) and at most 0.5 eV, which passes the limit of 3% that was set beforehand. Radicals' aren't checked.", "On 16 measured polarisabilities (of hydrides, halides, three metallocenes and OsO4), ωB97M-V is off by a mean of 0.31 Å³ (3.6%), which passes the limit of 6% that was set beforehand, as do its trends. Its mean signed error is -2.2%, and its largest is 0.93 Å³. Its differences between related molecules are 11% off, and 23 of the 23 that are clearly not zero have the right sign."], "vertical_ionisation_energy_eV": {"ωB97M-V": 11.63, "PBE0-D3(BJ)": 11.55, "r²SCAN-D4": 11.23, "B2GP-PLYP-D3(BJ)": 11.76}, "Hartree–Fock_orbitals_[binding_eV,kinetic_eV,electrons]": [[12.3, 41.4, 2, "moved to the ionisation energy"], [14.4, 69.1, 2], [15.8, 72.1, 2], [17.0, 67.7, 2], [17.9, 77.2, 2], [18.1, 93.8, 4], [18.6, 90.9, 4], [19.3, 84.5, 4], [19.8, 82.8, 6], [20.0, 69.5, 2], [20.5, 79.7, 2], [21.4, 75.2, 4], [21.7, 77.5, 2], [22.5, 69.5, 4], [22.8, 70.2, 2], [23.3, 67.0, 2], [24.6, 59.6, 2], [25.0, 72.0, 2], [28.1, 65.5, 2], [28.6, 58.8, 2], [33.1, 48.7, 2], [44.7, 105.3, 6], [46.2, 97.9, 6], [46.9, 91.2, 2], [310.9, 436.1, 10], [717.2, 1013.4, 14]], "BEB_cross_section_Å²": {"12 eV": 0.0283, "15 eV": 0.292, "20 eV": 1.17, "30 eV": 4.84, "50 eV": 9.69, "70 eV": 11.9, "100 eV": 13.0, "200 eV": 12.2, "500 eV": 8.15, "1000 eV": 5.22}, "its_peak": {"eV": 118, "Å²": 13.2}, "BEB_rate_coefficient_for_Maxwellian_electrons_m³_per_s": {"kT = 2 eV": {"value": 4.5e-17, "with_the_methods'_highest_and_lowest_ionisation_energies": [4.2e-17, 5.5e-17]}, "kT = 3 eV": {"value": 5.5e-16, "with_the_methods'_highest_and_lowest_ionisation_energies": [5.3e-16, 6.2e-16]}, "kT = 5 eV": {"value": 5.7e-15, "with_the_methods'_highest_and_lowest_ionisation_energies": [5.6e-15, 6e-15]}, "kT = 10 eV": {"value": 4.8e-14, "with_the_methods'_highest_and_lowest_ionisation_energies": [4.7e-14, 4.9e-14]}}, "on_G₀W₀'s_levels": {"G₀W₀_levels_[binding_eV,kinetic_eV,electrons,make-up]": [[11.9, 49.9, 2, "71% C 2p, 25% F 2p"], [12.8, 75.8, 2, "56% F 2p, 35% C 2p"], [14.0, 78.5, 2, "62% F 2p, 31% C 2p"], [15.2, 78.4, 2, "68% F 2p, 22% C 2p"], [15.6, 95.6, 4, "99% F 2p"], [16.0, 86.3, 4, "88% F 2p"], [16.1, 91.8, 2, "99% F 2p"], [16.5, 88.4, 2, "99% F 2p"], [17.0, 85.3, 6, "95% F 2p"], [17.3, 84.4, 2, "95% F 2p"], [17.9, 53.0, 2, "40% F 2p, 35% C 2p"], [17.9, 74.7, 2, "79% F 2p"], [19.1, 71.0, 2, "62% F 2p, 31% C 2p"], [19.3, 78.3, 2, "75% F 2p"], [19.7, 79.2, 2, "76% F 2p"], [19.9, 64.9, 2, "59% F 2p, 37% C 2p"], [20.5, 70.6, 4, "65% F 2p, 24% C 2p"], [21.1, 67.7, 2, "60% F 2p, 27% C 2p"], [22.0, 61.4, 2, "43% F 2p, 35% C 2p"], [22.3, 71.7, 2, "49% F 2p, 23% C 2p"], [24.7, 68.5, 2, "33% C 2s, 28% F 2p"], [25.1, 60.3, 2, "39% C 2s, 27% C 2p"], [28.6, 50.1, 2, "46% C 2s, 36% C 2p"], [38.4, 105.8, 6, "82% F 2s"], [39.9, 97.1, 6, "74% F 2s"], [40.6, 89.1, 2, "69% F 2s, 22% C 2s"], [284.4, 435.6, 10, "99% C 1s", "DFT's"], [675.2, 1012.8, 14, "100% F 1s", "DFT's"]], "BEB_cross_section_Å²": {"12 eV": 0.00862, "15 eV": 0.342, "20 eV": 2.06, "30 eV": 6.8, "50 eV": 12.3, "70 eV": 14.7, "100 eV": 15.7, "200 eV": 14.4, "500 eV": 9.48, "1000 eV": 6.03}, "its_peak": {"eV": 111, "Å²": 15.8}, "BEB_rate_coefficient_for_Maxwellian_electrons_m³_per_s": {"kT = 2 eV": 5.9e-17, "kT = 3 eV": 8e-16, "kT = 5 eV": 8.4e-15, "kT = 10 eV": 6.5e-14}, "agreement": "Its first level, at 11.86 eV, is 2% above ωB97M-V's vertical ionisation energy. Its peak is 20% above that on Hartree–Fock's levels, and its rate at kT = 3 eV is 46% above theirs."}, "in_ωB97M-V": {"dipole_moment_D": 2.35, "mean_polarisability_Å³": 9.3}, "atoms_in_ωB97X-D3(BJ)_Å": "C 0.000 0.000 0.000; C -1.307 -0.058 -0.249; F -2.072 0.906 -0.728; C -1.931 -1.406 0.032; F -2.168 -2.088 -1.115; F -3.095 -1.311 0.706; C -0.815 -2.110 0.869; F -1.074 -1.928 2.180; F -0.732 -3.423 0.617; C 0.489 -1.331 0.493; F 1.160 -2.005 -0.480; F 1.321 -1.226 1.554; H 0.662 0.853 -0.156", "run_times": ["ωB97X-D3(BJ) relaxations of a neutral species, with its vibrations, and its single points in four functionals and with spin–orbit coupling, and its ions at that structure, its Hartree–Fock orbitals and its dipole in small fields, in PySCF (13 atoms): 1,209 s on 8 vCPUs (AMD EPYC).", "ωB97X-D3(BJ) single points of a neutral and its cation, with the neutral's Hartree–Fock orbitals and G0W0 levels, in PySCF (13 atoms): 118 s on 8 vCPUs (AMD EPYC)."]}